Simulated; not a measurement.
{"formula": "Ca2Al3O5(OH)3", "space_group": "Cmce", "property": "spin–orbit splittings at the band edges", "method": {"name": "r²SCAN with spin–orbit coupling", "program": "dft", "known_error": "In our tests on 11 semiconductors with no atom heavier than tellurium, r²SCAN's split-off energies were typically 5% under the measured ones (in Carrier and Wei, arXiv:cond-mat/0403409), while its gaps are usually too narrow, and its spin splittings have had only one test against measurement (Sakano et al., arXiv:1205.3005)."}, "notes": ["The bands, and so the gap, were made self-consistent with spin–orbit coupling, with no atom moved.", "The crystal has an inversion, which with time reversal keeps every level twofold, so no band's spins are split.", "Coordinates of k are in the reciprocal axes of the conventional cell.", "The remaining notes are on the crystal's structure and ground state.", "The gap in r²SCAN is typically 20 to 30% too narrow, by our tests."], "values": {"r²SCAN_gap_without_the_coupling_eV": 5.27, "r²SCAN_gap_with_the_coupling_eV": 5.27, "valence_top_at": "zone-boundary point k = (1, 0, 0)", "conduction_bottom_at": "Γ", "valence_spin_splitting_meV": 0, "valence_spin_splitting_coefficient_α_eV_Å": 0, "conduction_spin_splitting_meV": 0, "conduction_spin_splitting_coefficient_α_eV_Å": 0}, "structure": {"cell": {"a": 12.811, "b": 8.846, "c": 12.391}, "sites": [["Ca", "8d", 0.1417, 0, 0], ["Ca", "8f", 0, 0.2135, 0.3499], ["Al", "8e", 0.25, 0.1125, 0.25], ["Al", "16g", 0.1228, 0.1355, 0.6295], ["O", "8f", 0, 0.0334, 0.8888], ["O", "8f", 0, 0.0514, 0.6458], ["O", "16g", 0.1301, 0.2228, 0.4982], ["O", "16g", 0.1382, 0.2217, 0.225], ["O", "16g", 0.221, 0.0046, 0.3668], ["H", "8f", 0, 0.0131, 0.1813], ["H", "16g", 0.1729, 0.1582, 0.4514]], "relaxed_in": "r²SCAN", "starting_structure": "a calculated one from the Materials Project"}, "ground_state": {"method": "r²SCAN", "program": "dft", "energy_above_hull_meV_per_atom": 0, "magnetic_order": "none"}, "notes_on_the_results": {"notes": ["Without the coupling, neither edge is a threefold level that lies clear of the other bands, so no split-off energy is given."]}, "run_times": {"this_property": ["r²SCAN+SOC single point with band energies (64 atoms, 18 k-points, with a search for the band edges over many further k-points): 48 s on 16 vCPUs (AMD EPYC)."]}}